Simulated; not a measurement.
{"formula": "Pd3Pt2Au3", "space_group": "Immm", "property": "Bader charges", "method": {"name": "r²SCAN, with Bader's analysis of the density", "program": "our DFT code", "known_error": "In our tests on over 100 crystals, our DFT code's and VASP's mean charges of an element differed by 0.01 e in the median, and by about 0.3 e at most, in perchlorates, where our DFT code's match a calculation with all the electrons."}, "notes": ["Sites are numbered by element in the order of the structure's list, and are given only where an element's atoms differ by 0.05 e or more.", "A Bader charge is not an oxidation state: in a salt it's usually smaller, and in an alloy it also counts how the atoms share the space.", "Our own script averages the atoms' charges, and gives any maximum of the density on a bond between two like atoms of a non-metal or metalloid to those atoms.", "Electrons between the atoms, as in an electride, count as an atom's unless the density has a maximum there.", "The values leave out spin–orbit coupling."], "values": {"mean_charges_e": {"Pd": 0.11, "Pt": -0.09, "Au": -0.05}, "charges_of_unlike_sites_e": {"Pd1": 0.07, "Pd2": 0.13}, "mean_basin_volumes_Å3": {"Pd": 14.7, "Pt": 16.5, "Au": 16.7}}, "structure": {"cell": {"a": 3.958, "b": 3.972, "c": 16.209}, "sites": [["Pd", "2a", 0, 0, 0], ["Pd", "4j", 0.5, 0, 0.3734], ["Pt", "4i", 0, 0, 0.2498], ["Au", "2c", 0.5, 0.5, 0], ["Au", "4j", 0.5, 0, 0.1252]], "relaxed_in": "r²SCAN", "starting_structure": "a calculated one from the Alexandria database"}, "ground_state": {"method": "r²SCAN", "program": "our DFT code", "energy_above_hull_meV_per_atom": 45, "magnetic_order": "none"}, "run_times": {"this_property": ["Our DFT code, r²SCAN single point with Bader charges (8 atoms, 675 k-points): 32 s on 4 vCPUs (AMD EPYC)."]}}